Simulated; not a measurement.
{"formula": "Sc3Fe2Co7", "space_group": "R-3m", "property": "magnetic ground state among collinear orders", "method": {"name": "r²SCAN", "program": "dft", "known_error": "On metals of V to Ni other than oxides and halides in our tests, it told rightly whether a magnet has a net moment or is an antiferromagnet in 82 of 96, made strong magnets' net moments 14% too large on average, and gave moments to 13 of 22 that have no magnetic order. Its competing phases and elements may have used any of our builds. Put on one zero, their energies agreed within 0.13 meV per atom in nine of ten, but about one magnetic run in fifty ended in another state."}, "notes": ["The moments are spins alone, and a site's is that within a sphere whose radius is about 0.4 of its atom's shortest bond.", "A label such as Sc1 counts that element's sites, in the structure's order.", "Moments that are too large can reverse the polarisation's sign, as they do in iron.", "r²SCAN puts the magnetic metals Cr, Fe and Co too low in energy beside many of their compounds, so one that has been made can seem unstable, most of all where that element is among its competing phases.", "In our tests r²SCAN made most magnetic metals' net moments too large, a few by over half. A weak moment can be several times too large, and even a large one may not be real."], "caution": "Some of these results are doubtful; see the notes after them.", "structure": {"cell": {"a": 4.923, "c": 23.162}, "sites": [["Sc", "3a", 0, 0, 0], ["Sc", "6c", 0, 0, 0.1426], ["Fe", "6c", 0, 0, 0.3337], ["Co", "3b", 0, 0, 0.5], ["Co", "18h", 0.1653, 0.8347, 0.2494]], "relaxed_in": "r²SCAN", "starting_structure": "a calculated one from the Alexandria database"}, "values": {"magnetic_order": "ferromagnetic", "kind_of_order_is_decided_in_this_method": true, "net_moment_μB_per_formula_unit": 14.11, "magnetisation_T": 1.01, "site_moments_μB": {"Sc1": -0.41, "Sc2": -0.43, "Fe": 2.81, "Co1": 1.81, "Co2": 1.68}, "spin_polarisation_at_fermi_level_percent": -41, "list_of_orders": [{"order": "parallel spins", "energy_meV_per_magnetic_atom": 0}, {"order": "spins opposed in none of the Co1–Co2 pairs at 2.39 Å, half of the Co2–Fe pairs at 2.41 Å and all of the Co1–Fe pairs at 3.85 Å", "energy_meV_per_magnetic_atom": 167}, {"order": "spins opposed in none of the Co1–Co2 pairs at 2.39 Å, 1/3 of the Co2–Fe pairs at 2.41 Å and none of the Co1–Fe pairs at 3.85 Å", "energy_meV_per_magnetic_atom": 168}, {"order": "Co opposed to Fe (spins opposed in none of the Co1–Co2 pairs at 2.39 Å, all of the Co2–Fe pairs at 2.41 Å and all of the Co1–Fe pairs at 3.85 Å)", "energy_meV_per_magnetic_atom": 262}]}, "ground_state": {"method": "r²SCAN", "program": "dft", "energy_above_hull_meV_per_atom": 42}, "notes_on_the_results": {"notes": ["By their coarse meshes of k-points, the list's energies can be several meV off.", "The polarisation is averaged over about 0.1 eV, and is negative since it favours the minority spin.", "The opposed moments on Sc are too small to count in the order's name, and over 0.5 μB they would make it ferrimagnetic.", "This is the lowest state found from 12 collinear starts. The list's distances and energies, per Fe or Co atom, are from rougher runs with fewer k-points, on the structure relaxed from parallel spins. With the two compared states relaxed and with the full k-points, the best other state lies 146 meV per Fe or Co atom higher. The list leaves out further states, from +174 up."]}}